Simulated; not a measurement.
{"formula": "ZnAl2GeN4", "space_group": "I-42m", "property": "surface energy and band edges", "of": {"face": "(1 1 2)", "terminations": ["half a plane of N, with ZnAl2Ge at 1.89 Å beneath it as cut", "half a plane of N, with N at 0.16 Å beneath it as cut"]}, "method": {"name": "r²SCAN on a slab", "program": "dft"}, "notes": ["The cut leaves half of one plane on each side, and a face that ends in a whole plane can have very different values.", "The cut breaks 7.4 Ge–N (1.86 Å), 7.4 Zn–N (2.03 Å) and 5.9 Al–N (1.89 Å) bonds per nm², for the two new faces together.", "The slab's two sides differ, so its energy and stress are their means, and any pair of numbers is in the order of the terminations.", "The slab is bare and stoichiometric. A learned potential (PET-OMat) chose its cut.", "The remaining notes are on the crystal's structure and ground state.", "The gap in r²SCAN is typically 20 to 30% too narrow, by our tests."], "caution": "Some of these results are doubtful; see the notes after them.", "values": {"mean_surface_energy_J_per_m2": null, "ionisation_energy_eV": null, "electron_affinity_eV": null}, "structure": {"cell": {"a": 4.462, "c": 8.725}, "sites": [["Zn", "2a", 0, 0, 0], ["Al", "4d", 0, 0.5, 0.25], ["Ge", "2b", 0, 0, 0.5], ["N", "8i", 0.2334, 0.2334, 0.3693]], "relaxed_in": "r²SCAN", "starting_structure": "a calculated one from the Alexandria database", "slab": {"atoms": 96, "thickness_A": 15.3, "surface_cell": {"a": 8.29, "b": 8.29, "gamma": 80.9}}}, "ground_state": {"method": "r²SCAN", "program": "dft", "energy_above_hull_meV_per_atom": 9, "magnetic_order": "none"}, "notes_on_the_results": {"notes": ["As cut, the slab has an electric field inside, from a polar cut or from charge that passes between its sides, and it wasn't relaxed. Another termination of this face needn't have one. Such a field tilts a slab's levels, and makes its energy depend on its thickness. So its figures are unreliable, and none is given as a value."], "on_the_method": {"known_error": "None applies, since it gives no value."}}, "run_times": {"this_property": ["The learned potential PET-OMat, first guess at the structure, which DFT may not use (8 atoms): 9 s on 4 vCPUs (AMD EPYC).", "The learned potential PET-OMat, screening and relaxations of candidate slabs, 4 runs (at most 128 atoms): from 84 s (1 face) to 8.4 min (13 faces) on 16 vCPUs (AMD EPYC), summing to 13 min.", "r²SCAN single point, 18 runs: from 15 s (48 atoms, 16 k-points, cell with vacuum) to 4.4 min (80 atoms, 77 k-points, cell with vacuum) on 16 vCPUs (AMD EPYC), summing to 22 min.", "r²SCAN single point, 14 runs: from 3 s (8 atoms, 128 k-points) to 1.9 min (8 atoms, 2,431 k-points) on 4 vCPUs, summing to 8.9 min.", "r²SCAN relaxation in a fixed cell (32 atoms, 9 k-points, cell with vacuum, 5 steps): 27 s on 4 vCPUs (Intel Xeon 6975P-C).", "r²SCAN relaxation in a fixed cell, 5 runs (cell with vacuum): from 17 s (48 atoms, 6 k-points, 5 steps) to 49 s (80 atoms, 15 k-points, 4 steps) on 16 vCPUs (AMD EPYC), summing to 2.5 min.", "r²SCAN single point with band energies, 3 runs (cell with vacuum): from 34 s (48 atoms, 16 k-points, bands at 24 k-points) to 1.8 min (80 atoms, 12 k-points, bands at 29 k-points) on 16 vCPUs (AMD EPYC), summing to 4.1 min.", "r²SCAN single point with band energies (8 atoms, 75 k-points, bands at 1 k-point): 6 s on 4 vCPUs (AMD EPYC).", "HSE06 single point (8 atoms, 75 k-points): 14 s on 16 vCPUs (Intel Xeon).", "HSE06 single point, 3 runs (cell with vacuum): from 2.6 min (32 atoms, 9 k-points) to 15 min (48 atoms, 8 k-points) on 16 vCPUs (AMD EPYC), summing to 28 min.", "Together these used 19 vCPU-hours.", "These runs were for 7 cuts of its faces together."]}}